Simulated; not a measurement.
{"formula": "PtAlSe4", "space_group": "P2/m", "property": "relaxed structure and formation energy", "method": {"name": "r²SCAN+rVV10", "program": "dft", "known_error": "On layered crystals in our tests, it missed measured formation enthalpies by 0.08 eV per atom and volumes by 1.9% on average. Its competing phases and elements may have used any of our builds. Put on one zero, their energies agreed within 0.13 meV per atom in nine of ten, but about one magnetic run in fifty ended in another state."}, "notes": ["A learned potential took the relaxation's first steps, and DFT finished it. No distortion of lower symmetry was looked for, except any that an order of spins or orbitals brings, so the crystal may be unstable against one.", "The values with spin–orbit coupling rest on a further run, with no atom moved. All the others leave it out.", "The hull is built from a list of measured and predicted phases of these elements, in the same method. Most of those were relaxed by a learned potential and then loosely by DFT, which in a few left the potential's cell as it was.", "In our tests the cohesive energies of 22 transition metals missed by 0.4 eV per atom on average, and a compound carries its elements' errors in proportion.", "The states at the Fermi level are averaged over about 0.1 eV.", "A label such as Se1 counts that element's sites, in the structure's order.", "The formation energy is relative to fcc Pt, fcc Al and trigonal Se.", "Our list of phases has no other structure of this formula, so none was compared."], "values": {"formation_energy_eV_per_atom": -0.574, "energy_above_hull_meV_per_atom": 63, "cohesive_energy_eV_per_atom": 4.02, "band_gap_eV": 0.0, "states_at_fermi_level_per_eV_per_atom": 0.17, "unenhanced_sommerfeld_coefficient_mJ_per_K2_per_mol_of_atoms": 0.4, "density_g_per_cm3": 6.85, "volume_Å3_per_atom": 21.74, "magnetic_order": "none", "formation_energy_with_spin_orbit_eV_per_atom": -0.57, "band_gap_with_spin_orbit_eV": 0.0, "states_at_fermi_level_with_spin_orbit_per_eV_per_atom": 0.17, "dimensions_of_bonding": 2, "is_polar": false, "nearest_neighbours_Å": {"Pt–Se": 2.49, "Al–Se": 2.51}, "neighbours": {"Pt": "6 Se (2 at 2.49 and 4 at 2.51 Å) [PtSe₆ octahedron, angles 81 to 99°]", "Al": "6 Se (2 at 2.51 and 4 at 2.55 Å) [AlSe₆ octahedron, angles 83 to 97°]", "Se1": "1 Pt at 2.49 Å and 2 Al at 2.55 Å", "Se2": "1 Al at 2.51 Å and 2 Pt at 2.51 Å"}, "shortest_distances_of_other_pairs_Å": {"Pt–Al": 3.65, "Pt–Pt": 3.81, "Al–Al": 3.81}, "lowest_mixture_of_other_formulas": [{"formula": "PtSe2", "space_group": "P-3m1", "share_of_atoms": 0.5, "formation_energy_eV_per_atom": -0.443, "structure_is_from": "the Materials Project"}, {"formula": "Al2Se3", "space_group": "Pnma", "share_of_atoms": 0.417, "formation_energy_eV_per_atom": -0.996, "structure_is_by_analogy": true}, {"formula": "Se", "share_of_atoms": 0.083}], "energy_above_that_mixture_meV_per_atom": 63}, "structure": {"cell": {"a": 6.226, "b": 3.811, "c": 6.443, "beta": 121.41}, "sites": [["Pt", "1a", 0, 0, 0], ["Al", "1e", 0.5, 0.5, 0], ["Se", "2m", 0.4686, 0, 0.2465], ["Se", "2n", 0.0272, 0.5, 0.7599]], "relaxed_in": "r²SCAN+rVV10", "before_relaxation": {"source": "a calculated one from the Alexandria database", "space_group": "P2/m", "cell": {"a": 6.319, "b": 3.872, "c": 6.451, "beta": 118.56}, "sites": [["Pt", "1a", 0, 0, 0], ["Al", "1e", 0.5, 0.5, 0], ["Se", "2m", 0.4521, 0, 0.2389], ["Se", "2n", 0.0442, 0.5, 0.7678]]}}, "notes_on_the_results": {"notes": ["Through its 6 Se, Pt shares edges with 2 Pt and 4 Al. Through its 6 Se, Al shares edges with 4 Pt and 2 Al.", "The strongest bonds, judged by their lengths, form layers, and the shortest contact between those is Se–Se at 3.08 Å.", "The Al₂Se₃ in the mixture lies 5 meV per atom below a measured form, which is in space group Cc (COD 2310488).", "No lower state came from starting with parallel spins."]}, "run_times": {"relaxation_and_ground_state": ["The learned potential PET-MAD, first guess at the structure, which DFT may not use (6 atoms): 13 s on 4 vCPUs (AMD EPYC).", "r²SCAN+rVV10 single point, 4 runs (6 atoms): from 9 s (240 k-points, light settings) to 16 s (240 k-points, spin-polarised, light settings) on 4 vCPUs (AMD EPYC), summing to 50 s.", "r²SCAN+rVV10 relaxation, 2 runs (6 atoms): 12 s (288 k-points, 8 steps) and 18 s (704 k-points, 7 steps) on 16 vCPUs (AMD EPYC).", "r²SCAN+rVV10 single point with band energies (6 atoms, 320 k-points, bands at 484 k-points): 13 s on 16 vCPUs (AMD EPYC).", "r²SCAN+rVV10 single point with density of states (6 atoms, 150 k-points, 1,200-point k-mesh for the density of states): 7 s on 16 vCPUs (AMD EPYC).", "r²SCAN+rVV10+SOC single point with density of states (6 atoms, 150 k-points, 1,200-point k-mesh for the density of states): 27 s on 16 vCPUs (AMD EPYC).", "Together these used 25 vCPU-minutes."]}}